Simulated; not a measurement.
{"formula": "BaO", "space_group": "Fm-3m", "property": "the electronic and static permittivities, Born charges and optical vibrations at Γ", "method": {"name": "the dielectric response, starting from the crystal as relaxed in HSE06+D3", "program": "our DFT code", "run_in": "HSE06+D3", "as_run": ["Our DFT code calculated the response to a field and the vibrations at Γ by perturbation theory in HSE06+D3, for the relaxed crystal."], "by_quantity": ["birefringence: HSE06+D3, of the electrons alone, at long wavelengths; in size", "refractive index: HSE06+D3, of the electrons alone, at long wavelengths"], "in_general": "Perturbation theory gives the electronic permittivity and, except in most magnets, the Born charges. Where it can't take the ground state's functional, another stands in. Harmonic vibrations give the ions' part. Against measurements, r²SCAN's electronic permittivity was typically 5% off (HSE06's 2%), at worst 31% high or 66% low, and the top frequency 3%. Across 120 crystals, r²SCAN's static permittivity was typically 4% off below 20, and 21% above. Our DFT code gives the electrons' response and force constants. A repeat uses VASP. Our own scripts take slopes where runs give only forces or Berry phases, impose symmetry and sum rules, find the modes, and apply Gonze and Lee's formulas."}, "notes": ["Our DFT code calculated the response to a field and the vibrations at Γ by perturbation theory in HSE06+D3, for the relaxed crystal."], "values": {"electronic_permittivity": 3.71, "static_permittivity": 47.4, "refractive_index": 1.926, "birefringence": 0, "lowest_optical_vibration_at_Γ_in_cm⁻¹": 119, "highest_vibration_at_Γ_without_the_longitudinal_shift_in_cm⁻¹": 119, "highest_vibration_at_Γ_with_the_longitudinal_shift_in_cm⁻¹": 425}, "structure": {"cell": {"a": 5.462}, "sites": [["Ba", "4a", 0, 0, 0], ["O", "4b", 0.5, 0.5, 0.5]], "relaxed_in": "HSE06+D3", "starting_structure": "a measured one from the Crystallography Open Database"}, "notes_on_the_results": {"notes": ["Electronic permittivity ε∞, with the ions held: 3.71. Well below the gap and above the vibrations, the mean gives a refractive index of 1.926.", "Born charges in e, as means over directions: Ba +2.71, O −2.71.", "Static permittivity, with the ions free and the cell held: 47.4. The ions' part comes from the vibration at 119 cm⁻¹, whose kinetic energy is 90% O and 10% Ba.", "Optical vibrations at Γ, without the longitudinal shift, in cm⁻¹: 119* (×3). Those marked * are infrared-active. With the field that a long polar wave brings, the highest frequency in any direction is 425 cm⁻¹."]}, "run_times": {"this_calculation": ["Our DFT code, HSE06+D3 DFPT Γ-point phonons with their ground state (2 atoms, 7×7×7 k-mesh): 30 s on 16 vCPUs (Intel Xeon).", "Our DFT code, HSE06 single point (2 atoms, 5×5×5 k-mesh): 2 s on 16 vCPUs (Intel Xeon).", "Our DFT code, HSE06 DFPT permittivity and Born charges with their ground state (2 atoms, 5×5×5 k-mesh, 6×6×6 k-mesh for the field's response in a reduced basis, 3×3×3 k-mesh for the exact exchange in that response): 14 s on 16 vCPUs (Intel Xeon).", "Together these used 12 vCPU-minutes."]}}